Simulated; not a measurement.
{"formula": "CdF2", "space_group": "Fm-3m", "property": "the elastic constants, and the bulk, shear and Young's moduli", "method": {"name": "small strains, starting from the crystal as relaxed in r²SCAN+D4", "program": "our DFT code", "run_in": "r²SCAN+D4", "as_run": ["Our DFT code strained the relaxed crystal, in r²SCAN+D4."], "in_general": "The cell is strained slightly along each independent direction, its atoms are relaxed, and the elastic constants are read from the stresses, in the ground state's own method and magnetic order. The moduli are Hill's means for a dense polycrystal at 0 K. They say how a perfect crystal gives at first, and nothing of when it yields or breaks. Our DFT code, VASP or ABINIT gives the forces and stresses, and our own scripts fit the constants to them. Outside our DFT code they also relax the atoms, and they correct VASP's stress for its cutoff."}, "notes": ["Our DFT code strained the relaxed crystal, in r²SCAN+D4."], "values": {"bulk_modulus_in_GPa": 115, "shear_modulus_in_GPa": 35, "Young's_modulus_in_GPa": 96}, "structure": {"cell": {"a": 5.376}, "sites": [["Cd", "4a", 0, 0, 0], ["F", "8c", 0.25, 0.25, 0.25]], "relaxed_in": "r²SCAN+D4", "starting_structure": "a measured one from the Crystallography Open Database"}, "notes_on_the_results": {"notes": ["Elastic constants in GPa (atoms relaxed under strains of about 1%): C₁₁ = 194, C₁₂ = 76.1, C₄₄ = 24.6.", "A polycrystal, by Hill's mean: bulk modulus 115 GPa, shear modulus 35.2 GPa, Young's modulus 95.8 GPa, Poisson's ratio 0.36.", "A scan of these strained cells with the program dftd4 found no sharp step in D4."]}, "run_times": {"this_calculation": ["Our DFT code, r²SCAN+D4 relaxation in a fixed cell for the elastic constants, 3 runs (3 atoms, 8×8×8 k-mesh): from 3 s (1 step) to 23 s (3 steps) on 4 vCPUs (Intel Xeon), summing to 49 s.", "dftd4, D4 dispersion coefficients under strain (3 atoms): 1 s on 4 vCPUs (Intel Xeon).", "Together these used 3.3 vCPU-minutes."]}}